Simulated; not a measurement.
{"formula": "Al2AsP", "space_group": "P-4m2", "property": "infrared spectrum", "method": {"name": "r²SCAN, from the harmonic vibrations at Γ and the Born charges", "program": "dft", "known_error": "In our tests of r²SCAN on 200 measured infrared and Raman lines of 41 crystals, half of the frequencies were within 1.6% and nine in ten within 7%, soft ones worst, but no intensity was compared with a measurement."}, "notes": ["By symmetry, the optical modes are A1, seen in Raman spectra alone; and 2B2 + 3E, seen in both Raman and infrared spectra.", "Only a few kinds of bond are examined in naming a mode's motion, so it may also stretch others.", "The lines are at their harmonic, transverse frequencies. Stability away from Γ wasn't calculated. Intensities are areas, averaged over directions and for a mole of the formula as it's written. A relative one has the largest as 100, and is null where symmetry forbids the line. Brackets give the direction of the field that is absorbed. Only the main shares of the kinetic energy are given.", "The remaining notes are on the crystal's structure and ground state.", "The gap in r²SCAN is typically 20 to 30% too narrow, by our tests."], "values": {"infrared_active_lines": 5, "strongest_line_cm-1": 417, "its_intensity_km_per_mol": 968, "total_intensity_km_per_mol": 1741, "highest_polar_longitudinal_frequency_cm-1": 462, "lines": [{"frequency_cm-1": 131, "symmetry": "E (⊥ c)", "relative_intensity": 0, "raman_active": true, "kinetic_energy": "Al 43%, P 30%, As 27%"}, {"frequency_cm-1": 276, "symmetry": "B2 (∥ c)", "relative_intensity": 2, "raman_active": true, "kinetic_energy": "As 50%, P 36%"}, {"frequency_cm-1": 349, "symmetry": "E (⊥ c)", "relative_intensity": 20, "raman_active": true, "kinetic_energy": "Al 72%, As 25%", "motion": "stretches Al–As"}, {"frequency_cm-1": 405, "symmetry": "A1", "relative_intensity": null, "raman_active": true, "kinetic_energy": "Al 100%"}, {"frequency_cm-1": 410, "symmetry": "B2 (∥ c)", "relative_intensity": 57, "raman_active": true, "kinetic_energy": "Al 52%, P 44%", "motion": "stretches Al–P"}, {"frequency_cm-1": 417, "symmetry": "E (⊥ c)", "relative_intensity": 100, "raman_active": true, "kinetic_energy": "Al 52%, P 47%", "motion": "stretches Al–P"}]}, "structure": {"cell": {"a": 3.943, "c": 5.578}, "sites": [["Al", "2g", 0, 0.5, 0.2581], ["As", "1a", 0, 0, 0], ["P", "1c", 0.5, 0.5, 0.5]], "relaxed_in": "r²SCAN", "starting_structure": "a calculated one, made by putting other elements into a structure from the Materials Project or the Crystallography Open Database and relaxing it with the learned potential PET-OMat"}, "ground_state": {"method": "r²SCAN", "program": "dft", "energy_above_hull_meV_per_atom": 7, "magnetic_order": "none"}, "notes_on_the_results": {"notes": ["The Born charges, as means over directions and each element's atoms, are 2.21 for Al, −2.09 for As and −2.33 for P."]}, "run_times": {"this_property": ["r²SCAN DFPT Γ-point phonons, permittivity and Born charges with their ground state (4 atoms, 245 k-points, 700-point k-mesh for the density and further k-points of its own for the field's response): 57 s on 4 vCPUs (AMD EPYC)."]}}